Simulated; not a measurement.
{"formula": "KSrBeCl5", "space_group": "C2/c", "property": "spin–orbit splittings at the band edges", "method": {"name": "r²SCAN with spin–orbit coupling", "program": "dft", "known_error": "In our tests on 11 semiconductors with no atom heavier than tellurium, r²SCAN's split-off energies were typically 5% under the measured ones (in Carrier and Wei, arXiv:cond-mat/0403409), while its gaps are usually too narrow, and its spin splittings have had only one test against measurement (Sakano et al., arXiv:1205.3005)."}, "notes": ["The bands, and so the gap, were made self-consistent with spin–orbit coupling, with no atom moved.", "The crystal has an inversion, which with time reversal keeps every level twofold, so no band's spins are split.", "The remaining notes are on the crystal's structure and ground state.", "The gap of a halide in r²SCAN+rVV10 is typically 25 to 35% too narrow, by our tests."], "values": {"r²SCAN_gap_without_the_coupling_eV": 6.13, "r²SCAN_gap_with_the_coupling_eV": 6.12, "valence_top_at": "Γ", "conduction_bottom_at": "Γ", "valence_spin_splitting_meV": 0, "valence_spin_splitting_coefficient_α_eV_Å": 0, "conduction_spin_splitting_meV": 0, "conduction_spin_splitting_coefficient_α_eV_Å": 0}, "structure": {"cell": {"a": 8.732, "b": 11.717, "c": 9.688, "beta": 112.86}, "sites": [["K", "4e", 0, 0.3624, 0.25], ["Sr", "4a", 0, 0, 0], ["Be", "4e", 0, 0.6878, 0.25], ["Cl", "4e", 0, 0.1106, 0.25], ["Cl", "8f", 0.1274, 0.2132, 0.6581], ["Cl", "8f", 0.1567, 0.4139, 0.9184]], "relaxed_in": "r²SCAN+rVV10", "starting_structure": "a calculated one from the Alexandria database"}, "ground_state": {"method": "r²SCAN+rVV10", "program": "dft", "energy_above_hull_meV_per_atom": 77, "magnetic_order": "none"}, "notes_on_the_results": {"notes": ["Without the coupling, neither edge is a threefold level that lies clear of the other bands, so no split-off energy is given."]}, "run_times": {"this_property": ["r²SCAN single point (16 atoms, 24 k-points): 13 s on 4 vCPUs (Intel Xeon).", "r²SCAN single point (16 atoms, 100 k-points): 8 s on 16 vCPUs (Intel Xeon).", "r²SCAN single point with band energies (16 atoms, 24 k-points, bands at 55 k-points): 15 s on 16 vCPUs (Intel Xeon).", "r²SCAN single point with band energies (16 atoms, 24 k-points, bands at 5 k-points): 18 s on 4 vCPUs (Intel Xeon).", "r²SCAN+SOC single point with band energies (16 atoms, 24 k-points, with a search for the band edges over many further k-points): 18 s on 16 vCPUs (Intel Xeon).", "Together these used 13 vCPU-minutes."]}}